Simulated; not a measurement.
{"formula": "MgHgSe2", "space_group": "P-4m2", "property": "point defect", "of": {"defect": "Li on Hg's site"}, "method": {"name": "HSE06 supercell at one k-point, with the atoms held where r²SCAN+rVV10 left them after a search in PBEsol, and corrected for its size", "program": "VASP 6.6.1, with our DFT code for the band gap and the permittivities, and pydefect 0.10.1 for the correction"}, "notes": ["Charges from +1 to −1 were calculated, in a supercell of 48 atoms whose images lie 11.3 Å apart. There, at one mean-value k-point, away from Γ, VASP relaxed nine defect structures with PBEsol, and then, with r²SCAN+rVV10, the best at each charge that the defect held. A relaxation stops, often at its first step in the second functional, once it is predicted to gain under 4 meV more in the first or 8 meV in the second, and that gain is counted. One that runs out of steps may have up to 50 meV left. The size correction (after Kumagai and Oba) uses a static permittivity of 10.6 to 14.7 by axis.", "This Li has no valence electron left to give once the defect's charge is −1, so at +1 the further holes are on the host's atoms. Only the nearest neighbours are listed, so longer bonds may be left out.", "The remaining notes are on the crystal's structure and ground state.", "Without spin–orbit coupling, a narrow gap in r²SCAN+rVV10 of a compound of Sb, Te, Hg or Tl can be too wide as well as too narrow."], "caution": "Some of these results are doubtful; see the notes after them.", "values": {"host_band_gap_eV": 1.51, "stable_charges": [1, -1], "transition_levels": [{"charges": "+1/-1", "above_valence_band_eV": 0.38, "below_conduction_band_eV": 1.14}]}, "structure": {"cell": {"a": 4.298, "c": 5.941}, "sites": [["Mg", "1a", 0, 0, 0], ["Hg", "1c", 0.5, 0.5, 0.5], ["Se", "2g", 0, 0.5, 0.2355]], "relaxed_in": "r²SCAN+rVV10", "starting_structure": "a guess, made by putting other elements into a structure that a learned potential had relaxed, and scaling its cell"}, "ground_state": {"method": "r²SCAN+rVV10", "program": "our DFT code", "energy_above_hull_meV_per_atom": 37, "magnetic_order": "none"}, "notes_on_the_results": {"notes": ["VASP then ran HSE06 on two of the defect's structures and on the perfect cell, with the atoms held. Those are the states that were stable in r²SCAN or might become so, and the hybrid hasn't tested any other charge. The valence-band top is the perfect cell's highest level, moved by r²SCAN's step from its k-point to the true top, and the gap of 1.5 eV is HSE06's by our DFT code. These values leave out spin–orbit coupling, which narrows the ground state's gap by 0.10 eV.", "As the Fermi level rises through the gap, the defect's charge goes from +1 to −1. (+1/−1) lies 0.38 eV above the valence-band top and 1.14 eV below the conduction-band bottom. It takes more than one electron at once (negative U), and there the charge 0 lies 0.32 eV higher by a hydrogen-like estimate.", "Counting from the valence-band top, the study from r²SCAN+rVV10's energies, in the same gap, has (+1/−1) at 0.22 eV.", "At a charge of −1, it has 4 Se at 2.55 Å, where Hg had 4 Se at 2.66 Å. At a charge of +1, it has 4 Se at 2.43 to 2.57 Å, where Hg had 4 Se at 2.66 Å, and lies 0.5 Å off the site, and 2 Se atoms have moved 1.0 Å off their sites, and two Se have formed a bond of 2.43 Å.", "Another form of this crystal is 2 meV per atom lower, so this one may be unstable to a distortion that this supercell can't hold."], "on_the_method": {"known_error": "Only two deep acceptors' levels were checked, which were 0.06 and 0.13 eV deeper than measured."}}, "run_times": {"this_property": ["Our DFT code, r²SCAN single point, 2 runs (4 atoms): 6 s (96 k-points) and 11 s (360 k-points) on 4 vCPUs (AMD EPYC).", "Our DFT code, r²SCAN single point with band energies, 2 runs (4 atoms, 96 k-points): 6 s (bands at 3 k-points) and 12 s (bands at 78 k-points) on 4 vCPUs (AMD EPYC).", "Our DFT code, HSE06 single point with band energies (4 atoms, 245 k-points, bands at 3 k-points): 43 s on 16 vCPUs (AMD EPYC).", "Our DFT code, r²SCAN single point with band energies (4 atoms, 245 k-points, bands at 4 k-points): 6 s on 4 vCPUs (AMD EPYC).", "Our DFT code, r²SCAN DFPT Γ-point phonons, permittivity and Born charges with their ground state (4 atoms, 192 k-points, 800-point k-mesh for the density and further k-points of its own for the field's response): 79 s on 4 vCPUs (AMD EPYC).", "Our DFT code, r²SCAN DFPT Γ-point phonons with their ground state (4 atoms, 768 k-points): 23 s on 16 vCPUs (AMD EPYC).", "pydefect, finite-size charge corrections, 10 runs: 2 to 3 s each on 4 vCPUs (AMD EPYC), summing to 24 s.", "Its runs, timed or not, include those on the perfect crystal, and the semilocal search for the defect's structures."]}}